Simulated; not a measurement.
{"formula": "CaY2O4", "space_group": "Cmcm", "property": "refractive index and optical absorption", "method": {"name": "r²SCAN by independent particles, moved to HSE06's gap, without excitons, local fields, phonons or spin–orbit coupling", "program": "dft", "known_error": "In our tests on 54 crystals with direct gaps over 1.2 eV, it missed the refractive index measured below the gap by 3% on average, while Abbe numbers were about a quarter too high, and absorption near the edge was often only half the measured."}, "notes": ["Coordinates of k are in the reciprocal axes of the conventional cell.", "The remaining notes are on the crystal's structure and ground state.", "The gap in r²SCAN is typically 20 to 30% too narrow, by our tests."], "caution": "The crystal's structure or ground state is in some doubt; see the notes after the results.", "values": {"refractive_index_at_long_wavelengths": 1.9, "electronic_permittivity": 3.62, "refractive_index_at_589_nm": 1.93, "refractive_index_at_589_nm_by_polarisation": {"along a": 1.96, "along b": 1.95, "along c": 1.89}, "birefringence_at_long_wavelengths": 0.062, "birefringence_at_589_nm": 0.067, "abbe_number": 43, "onset_of_direct_absorption_at_1_per_μm_eV": 5.21, "onset_above_band_gap_eV": 0.49, "onset_of_direct_absorption_at_10_per_μm_eV": 5.89, "direct_absorption_at_589_nm_per_μm": 0, "efficiency_of_an_ideal_solar_cell_0.5_μm_thick_by_direct_absorption_percent": 0.0}, "structure": {"cell": {"a": 3.299, "b": 10.991, "c": 10.884}, "sites": [["Ca", "4c", 0, 0.1122, 0.25], ["Y", "8f", 0, 0.3677, 0.0745], ["O", "4a", 0, 0, 0], ["O", "4c", 0, 0.4673, 0.25], ["O", "8f", 0, 0.2673, 0.6133]], "relaxed_in": "r²SCAN", "starting_structure": "a calculated one from the Materials Project"}, "ground_state": {"method": "r²SCAN", "program": "dft", "energy_above_hull_meV_per_atom": 74, "magnetic_order": "none"}, "notes_on_the_results": {"notes": ["Every transition is moved up by 1.05 eV, which makes the least direct gap 4.85 eV, as in HSE06. The band gap in HSE06 is 4.72 eV, and without phonons nothing is absorbed between the two.", "The transition across r²SCAN's least direct gap, at the zone-boundary point k = (0, 1, 0), is forbidden or nearly so: its Kane energy 2|p|²/m is under 0.01 eV. The first transition at that point whose mean Kane energy is 1 eV or more lies 1.20 eV higher.", "Direct absorption that is under 1 per μm, but can still matter in a thick piece, begins at the least direct gap of 4.85 eV.", "Some polarisation reaches 1 per μm at 5.20 eV, and at 5.57 eV all of them do, a spread of 0.36 eV. By axis, it is first reached at 5.20 eV along a, 5.21 eV along b and 5.57 eV along c.", "Up to 12 eV, the mean ε₂, smoothed, has peaks of 4.3 at 8.0 eV and 5.6 at 9.9 eV.", "The onsets share the error of HSE06's gap. In our tests on crystals other than halides to which it gave 4 to 6 eV, HSE06 missed 14 measured band gaps by 0.4 eV on average, nearly always too narrow, and 28 edges of absorption by as much, either way.", "The remaining notes are on the crystal's structure and ground state.", "Another structure of this formula, one from the Materials Project in space group Fd-3m, lies 17 meV per atom below the crystal."]}, "run_times": {"this_property": ["HSE06 single point with band energies (14 atoms, 24 k-points, bands at 3 k-points): 14 s on 16 vCPUs (AMD EPYC).", "r²SCAN single point with independent-particle optics, 2 runs (14 atoms, 80 k-points): 14 s (1 k-point for the optics, 55 empty bands) and 4.5 min (73 empty bands) on 4 vCPUs (AMD EPYC).", "Together these used 23 vCPU-minutes."]}}